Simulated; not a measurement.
{"formula": "MgTi4(PO4)6", "space_group": "R-3", "property": "spin–orbit splittings at the band edges", "method": {"name": "r²SCAN with spin–orbit coupling", "program": "dft", "known_error": "In our tests on 11 semiconductors with no atom heavier than tellurium, r²SCAN's split-off energies were typically 5% under the measured ones (in Carrier and Wei, arXiv:cond-mat/0403409), while its gaps are usually too narrow, and its spin splittings have had only one test against measurement (Sakano et al., arXiv:1205.3005)."}, "notes": ["The bands, and so the gap, were made self-consistent with spin–orbit coupling, with no atom moved.", "The crystal has an inversion, which with time reversal keeps every level twofold, so no band's spins are split.", "Coordinates of k are in the reciprocal axes of the conventional cell.", "The remaining notes are on the crystal's structure and ground state.", "In a wide-gap oxide of Ti, V, Nb, Ta, Mo or W, the gap in r²SCAN is typically 0 to 15% below the measured edge of absorption, by our tests."], "values": {"r²SCAN_gap_without_the_coupling_eV": 3.02, "r²SCAN_gap_with_the_coupling_eV": 3.02, "valence_top_at": "Γ", "conduction_bottom_at": "near k = (0, 0, 0.5)", "valence_spin_splitting_meV": 0, "valence_spin_splitting_coefficient_α_eV_Å": 0, "conduction_spin_splitting_meV": 0, "conduction_spin_splitting_coefficient_α_eV_Å": 0}, "structure": {"cell": {"a": 8.577, "c": 20.561}, "sites": [["Mg", "3a", 0, 0, 0], ["Ti", "6c", 0, 0, 0.146], ["Ti", "6c", 0, 0, 0.3687], ["P", "18f", 0.008, 0.2925, 0.7461], ["O", "18f", 0.0124, 0.1922, 0.8081], ["O", "18f", 0.0091, 0.1904, 0.6865], ["O", "18f", 0.0218, 0.1964, 0.4191], ["O", "18f", 0.0276, 0.8433, 0.9241]], "relaxed_in": "r²SCAN", "starting_structure": "a calculated one from the Materials Project"}, "ground_state": {"method": "r²SCAN", "program": "dft", "energy_above_hull_meV_per_atom": 0, "magnetic_order": "none"}, "notes_on_the_results": {"notes": ["Without the coupling, neither edge is a threefold level that lies clear of the other bands, so no split-off energy is given."]}, "run_times": {"this_property": ["r²SCAN+SOC single point with band energies (35 atoms, 3×3×3 k-mesh, with a search for the band edges over many further k-points): 20 s on 16 vCPUs (AMD EPYC)."]}}